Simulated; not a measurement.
{"formula": "NbFe4B2", "space_group": "Cmmm", "property": "plasma frequency and Fermi velocity", "method": {"name": "r²SCAN", "program": "The DFT code and BoltzTraP2 26.3.1", "known_error": "In our tests on 28 metals, its plasma frequencies missed the measured ones by 13% in the median and were mostly too high, most of all in the magnets Fe and FeSn, at 1.7 and 2.6 times the measured."}, "notes": ["BoltzTraP2 interpolated the bands from 468 irreducible k-points. The sums over the Fermi surface are at 300 K, without spin–orbit coupling. The plasma frequency is Drude's, unscreened. All electrons are taken to have one mean free path λ, which isn't calculated. Correlations that make electrons heavier are left out.", "These are the figures of the magnetic order that is given, and can change much with that order.", "The remaining notes are on the crystal's structure and ground state.", "r²SCAN puts the magnetic metals Cr, Fe and Co too low in energy beside many of their compounds, so one that has been made can seem unstable, most of all where that element is among its competing phases.", "r²SCAN can give a metal moments that are too large, or that the real one lacks, and can choose the wrong order."], "values": {"plasma_frequency_eV": 4.3, "rms_fermi_velocity_1e5_m_per_s": 4.54, "resistivity_times_mean_free_path_1e-16_ohm_m2": 13.4, "lowest_plasma_frequency_eV": 4.09, "highest_plasma_frequency_eV": 4.45, "resistivity_times_mean_free_path_along_best_axis_1e-16_ohm_m2": 11.8, "resistivity_times_mean_free_path_along_worst_axis_1e-16_ohm_m2": 16.3, "spin_polarisation_of_current_percent": 50}, "structure": {"cell": {"a": 3.539, "b": 13.269, "c": 3.15}, "sites": [["Nb", "2a", 0, 0, 0], ["Fe", "4i", 0, 0.3255, 0], ["Fe", "4j", 0, 0.172, 0.5], ["B", "4j", 0, 0.435, 0.5]], "relaxed_in": "r²SCAN", "starting_structure": "a calculated one from the Alexandria database"}, "ground_state": {"method": "r²SCAN", "program": "dft", "energy_above_hull_meV_per_atom": 74, "magnetic_order": "ferromagnetic"}, "notes_on_the_results": {"notes": ["The plasma frequency is 4.45 eV along a, 4.36 along c and 4.09 along b, with a root mean square of 4.30.", "The resistivity times λ is 11.8 × 10⁻¹⁶ Ω m² along a, 12.8 along c and 16.3 along b, with a harmonic mean of 13.4.", "The mean plasma frequency is 3.73 eV for the majority spin and 2.15 eV for the minority spin, which add in squares. In these sums the two spins have 0.22 and 0.15 states per eV and atom, with root-mean-square velocities of 5.09 and 3.57 × 10⁵ m/s. With one relaxation time, the current's spin polarisation is 50%, in favour of the majority spin."]}, "run_times": {"this_property": ["r²SCAN single point with band energies, 3 runs (7 atoms, 1,152 k-points, spin-polarised): from 11 s (bands at 468 k-points) to 19 s (bands at 320 k-points) on 16 vCPUs, summing to 44 s.", "BoltzTraP2, band interpolation and Boltzmann transport, 2 runs (7 atoms, 11 bands): 13 s (194 irreducible k-points) and 15 s (468 irreducible k-points) on 4 vCPUs (Intel Xeon).", "Together these used 14 vCPU-minutes."]}}